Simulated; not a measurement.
{"formula": "CaIrSb", "space_group": "Pnma", "property": "electric field gradients and quadrupole couplings", "method": {"name": "r²SCAN", "program": "dft", "known_error": "These runs use's own PAW data, which differ from the ground state's."}, "notes": ["The gradients are for atoms at rest. Vzz is the tensor's principal value of largest size. A coupling is the size of eQVzz/h, for the isotope's tabulated quadrupole moment Q (Stone, IAEA, INDC(NDS)-0833, 2021).", "Spin–orbit coupling is left out, which can move the gradients at and beside Ir and Sb. In our tests it moved some heavy elements' by next to nothing, and Bi's in Bi₂Se₃ by over half."], "caution": "Some of these results are doubtful; see the notes after them.", "values": {"sites": {"Ca": {"Vzz_1e21_V_per_m2": 0.78, "asymmetry": 0.13, "isotope": "43Ca", "quadrupole_coupling_size_MHz": 0.773, "highest_NQR_line_MHz": 0.165}, "Ir": {"Vzz_1e21_V_per_m2": 18.7, "asymmetry": 0.18, "Vzz_axis": "towards a neighbouring Sb", "isotope": "191Ir", "quadrupole_coupling_size_MHz": 368, "highest_NQR_line_MHz": 185}, "Sb": {"Vzz_1e21_V_per_m2": 12.1, "asymmetry": 0.0, "isotope": "121Sb", "quadrupole_coupling_size_MHz": 159, "highest_NQR_line_MHz": 47.7}}}, "structure": {"cell": {"a": 7.347, "b": 4.56, "c": 7.738}, "sites": [["Ca", "4c", 0.0137, 0.25, 0.1922], ["Ir", "4c", 0.304, 0.25, 0.9064], ["Sb", "4c", 0.1786, 0.25, 0.5848]], "relaxed_in": "r²SCAN", "starting_structure": "a calculated one, made by putting other elements into a structure from the Materials Project or the Crystallography Open Database and relaxing it with the learned potential PET-OMat"}, "ground_state": {"method": "r²SCAN", "program": "dft", "energy_above_hull_meV_per_atom": 20, "magnetic_order": "none"}, "notes_on_the_results": {"notes": ["By Löwdin's projections in the DFT code, Ir's d orbitals hold 8.31 electrons, and dxy + dx²−y² − (dxz + dyz)/2 − dz² is +0.01, with z along the axis of Vzz. These counts move charge from anions to cations, so they compare only between sites with like neighbours, and to about 0.03 electron. A positive imbalance makes Vzz more positive, but uneven p orbitals, which aren't counted, often outweigh it.", "The gradient at Ir is less sure than the known error says.", "At Ca and Sb, a coarser mesh of k-points may change the gradient by up to a quarter, or by 0.04 × 10²¹ V/m² where it is small."]}, "run_times": {"this_property": ["r²SCAN single point with electric field gradients (12 atoms, 720 k-points): 2.3 min on 4 vCPUs (Intel Xeon).", "r²SCAN single point with electric field gradients on a coarser k-mesh as a check (12 atoms, 350 k-points): 45 s on 4 vCPUs (Intel Xeon).", "r²SCAN single point (12 atoms, 350 k-points): 17 s on 16 vCPUs (AMD EPYC).", "Together these used 17 vCPU-minutes."]}}